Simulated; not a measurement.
{"formula": "Mg2FeIr5Si2", "space_group": "P4/mbm", "property": "electric field gradients and quadrupole couplings", "method": {"name": "r²SCAN", "program": "dft", "known_error": "These runs use the DFT code's usual PAW data, as the ground state did."}, "notes": ["The gradients are for atoms at rest. Vzz is the tensor's principal value of largest size. A coupling is the size of eQVzz/h, for the isotope's tabulated quadrupole moment Q (Stone, IAEA, INDC(NDS)-0833, 2021). A site's number counts its element's sites in the structure's order.", "Spin–orbit coupling is left out, which can move the gradients at and beside Ir. In our tests it moved some heavy elements' by next to nothing, and Bi's in Bi₂Se₃ by over half.", "The gradients are those of the magnetic state, whose order, uneven filling of the orbitals or slight distortion can give a site a gradient or an asymmetry that the structure's symmetry forbids. Where it makes a site's atoms differ, the largest is given. An NQR line leaves out the hyperfine field of that order, which would split it.", "The remaining notes are on the crystal's structure and ground state.", "r²SCAN puts the magnetic metals Cr, Fe and Co too low in energy beside many of their compounds, so one that has been made can seem unstable, most of all where that element is among its competing phases.", "r²SCAN can give a metal moments that are too large, or that the real one lacks, and can choose the wrong order."], "caution": "Some of these results are doubtful; see the notes after them.", "structure": {"cell": {"a": 9.43, "c": 3.296}, "sites": [["Mg", "4g", 0.1713, 0.6713, 0], ["Fe", "2a", 0, 0, 0], ["Ir", "2c", 0, 0.5, 0.5], ["Ir", "8j", 0.0716, 0.2025, 0.5], ["Si", "4g", 0.37, 0.87, 0]], "relaxed_in": "r²SCAN", "starting_structure": "a calculated one from the Alexandria database"}, "values": {"sites": {"Mg": {"Vzz_1e21_V_per_m2": 0.85, "asymmetry": 0.75, "isotope": "25Mg", "quadrupole_coupling_size_MHz": 4.07, "highest_NQR_line_MHz": 1.12}, "Fe": {"Vzz_1e21_V_per_m2": -2.08, "asymmetry": 0.0}, "Ir1": {"Vzz_1e21_V_per_m2": 16.8, "asymmetry": 0.26, "Vzz_axis": "along c", "isotope": "191Ir", "quadrupole_coupling_size_MHz": 331, "highest_NQR_line_MHz": 168}, "Ir2": {"Vzz_1e21_V_per_m2": 17.2, "asymmetry": 0.35, "Vzz_axis": "along c", "isotope": "191Ir", "quadrupole_coupling_size_MHz": 339, "highest_NQR_line_MHz": 173}, "Si": {"Vzz_1e21_V_per_m2": -1.88, "asymmetry": 0.69}}}, "ground_state": {"method": "r²SCAN", "program": "dft", "energy_above_hull_meV_per_atom": 64, "magnetic_order": "ferromagnetic"}, "notes_on_the_results": {"notes": ["By Löwdin's projections in the DFT code, Ir1's d orbitals hold 8.33 electrons, and dxy + dx²−y² − (dxz + dyz)/2 − dz² is +0.02, with z along the axis of Vzz; Ir2's d orbitals hold 8.27 electrons, and dxy + dx²−y² − (dxz + dyz)/2 − dz² is +0.04, with z along the axis of Vzz. These counts move charge from anions to cations, so they compare only between sites with like neighbours, and to about 0.03 electron. A positive imbalance makes Vzz more positive, but uneven p orbitals, which aren't counted, often outweigh it.", "The gradient at Ir1 and Ir2 is less sure than the known error says.", "At Mg, Fe and Si, a coarser mesh of k-points may change the gradient by up to a quarter, or by 0.04 × 10²¹ V/m² where it is small."]}, "run_times": {"this_property": ["r²SCAN single point with electric field gradients (20 atoms, 640 k-points, spin-polarised): 95 s on 16 vCPUs (Intel Xeon).", "r²SCAN single point with electric field gradients on a coarser k-mesh as a check (20 atoms, 324 k-points, spin-polarised): 4.3 min on 4 vCPUs (Intel Xeon).", "r²SCAN single point (20 atoms, 324 k-points, spin-polarised): 1.9 min on 16 vCPUs (Intel Xeon).", "Together these used 73 vCPU-minutes."]}}